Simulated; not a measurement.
{"film": "amorphous In–Ga–Zn oxide (In:Ga:Zn = 10:1:1)", "defect": "one F in place of an O", "series": "F atoms in place of O in amorphous In–Ga–Zn oxide (In:Ga:Zn = 10:1:1), from site to site", "method": "Plane-wave PAW DFT in our DFT code, at the one k-point (¼, ¼, ¼) and at the film's own fixed lattice. r²SCAN found the structures, with the middle of a smooth cutoff at 330 eV in the searches and then at 540 eV. HSE06, DD-PBE0 and HISS are single points at those structures, at 510 eV. DD-PBE0 has 1/ε∞ = 0.25 of exact exchange, by the film's calculated ε∞, and HISS is a double range-separated hybrid. An even number of electrons was relaxed without spin, and then tested for a lower magnetic state in r²SCAN, but not in the hybrids. \"HSE06, relaxed\" is no single point, but has each structure converged again in HSE06. At each charge DFT relaxed starting structures about the site. Where a first round of those gave a form of the wanted sort, with an even number of electrons, a learned potential proposed more. The lowest form of that sort was taken, which needn't be the lowest in the cell. Where hops were searched, it then settled, step by step, into any lower minimum that it reaches with its charge kept, either over less than 0.2 eV or, if that minimum is no hop away, by a way no higher than its lowest hop. The film wasn't annealed about it. At +1 it's the ion F⁻ at the chosen O's site, or within 2.5 Å of it. At −1, r²SCAN searched for a form that traps two further electrons on metals, of which one lies within 4.2 Å of that site or of the ion. Where there is none, or the level (+1/−1) lies over the conduction edge, it's a shallow donor as far as this search shows, and any such trap is at most metastable. Its starts had the ion at or beside its site, so that form and level are for an ion that has had no time to diffuse away. Parting into a neutral vacancy and a distant ion is often lower, and is estimated apart, where both were calculated. That adds the vacancy's formation energy to that of the added ion that is its cell's lowest in r²SCAN, with no interaction or barrier. Charge 0 wasn't searched, since all three traps of one electron that we tested gave it to the band in a larger cell. A formation energy has the Fermi level at the same method's conduction edge, counts F from ½F₂ and O from ½O₂ at rest, and has Kumagai and Oba's correction for a charge's images. A level (q/q′) is the Fermi level at which those charges' lowest forms tie. Unless they say otherwise, levels are counted from the same method's conduction edge in the perfect cell, with its atoms at rest, so a positive one is in the band. The valence edge is that cell's highest filled level, and a level under it means that the holes would rather be in the band. Two charges' forms may lie at different places, and what is calculated from both then includes the energy of that move. The edges are from a 2×2×2 mesh through Γ. Electrons that spread over more than a quarter of the atoms are the band's, and give no value. Atoms' charges and spins, lengths and harmonic wavenumbers are r²SCAN's, the last with all but the defect's own atoms held. A free energy adds the ideal gases, those atoms' modes and an O₂'s spin states, less the chosen O's three modes for each O of the film that those atoms include or replace, and no other change in the film's vibrations or edges. To see whether the glass itself had relaxed, each of r²SCAN's forms was undone and relaxed, which can miss a gain. A form one hop away wasn't, and may include one. It's the end of a hop that was recorded, and others may end lower. In, Ga and Zn count as bonded to O, F or N within 2.65, 2.35 and 2.5 Å, and to Cl within 0.35 more. Two anions are bonded within 2.1 Å, or 2.3 with Cl. A metal's count of O leaves out an added O₂. Its bond to O is broken or made if it passes that length by 0.15 Å on both sides. Coordinates are in Å from the middle of the defect's anions, or from the O that has most of a lone hole, as are a form's distances to the chosen site and to other forms. The film's change leaves out any atom that is added or taken out, with its bonds.", "film's_making": "The film is modelled by 7 cubic, periodic and stoichiometric cells of 177 atoms, with no surface and no hydrogen of their own. A learned potential cooled each from a melt, at 30 K/ps from 1,900 to 700 K, at no pressure. Most compositions were cooled more slowly, but those like this one then tend to crystallise. 1 more of this film's cells was dropped for beginning to crystallise. r²SCAN relaxed the cells to zero pressure, though a cube keeps a shear stress of about 1 GPa, and aged them: it put a vacancy (neutral, and +2) or a proton at each O, or a hydride beside each metal atom, relaxed, undid that and relaxed again, and kept any form that was over 0.04 eV lower with no O–O or metal–metal bond. A wider search can still find lower ones. A sputtered or ALD film isn't made so, and its structure may differ.", "known_errors": "At 30 sites of ten such defects in three compositions, r²SCAN's search was repeated with up to twice the starts and other random shakes. Of their 55 forms, 51 kept their energy within 0.05 eV. The other four differed by 0.3 to 0.5 eV (20 to 35% of r²SCAN's mean gap), two each way, so a search can miss a lower form. The two that fell were among the five traps beside F or Cl, so the level (+1/−1) may well be too high, there by 0.15 eV. In cells four times as large, relaxed again in r²SCAN at the lower cutoff and with no new search, 55 formation energies moved by 0.13 eV, and 39 levels by 0.12 (root mean squares; both about 9% of that gap). Those of charged added O, of two holes and of two trapped electrons moved by up to 0.5. At the same structures, 16 r²SCAN levels differed in VASP by 0.04 eV, and 47 formation energies by 0.08 (root mean squares; 3 and 6% of that gap). From each method's conduction edge, 27 two-electron levels of added O, and of N, F or Cl in an O's place, lay on average 0.60 eV higher in r²SCAN than in the RPA with G₀W₀'s edge, and 0.42 higher in HSE06 (20 and 14% of G₀W₀'s gap). DD-PBE0's and HISS's differed from the RPA's by 2 and 4% of it (root mean squares).", "lab_check": "No energy or level of this defect in an amorphous film was compared with a measurement, so those and their trends with composition are unchecked. In crystals, the enthalpies of making ZnF₂ and GaF₃ from their metals' oxides and F₂, with O₂ given off, were compared with measured ones, at 298 K and with r²SCAN's harmonic modes. HSE06's were 2.5% off (0.05 eV for each F; a root mean square), within our bar of 0.2 eV, r²SCAN's and DD-PBE0's 3%, and HISS's 6%. In crystalline In₂O₃ and ZnO, r²SCAN's search found no form that traps further electrons. That agrees with measured films of In₂O₃ and (Mg,Zn)O, in which F is a shallow donor, though most of their F gives no carrier. HSE06's gap of amorphous InGaZnO₄ is 21% under measured ones, and DD-PBE0's and HISS's are 8 to 9% over.", "cell": {"atoms": "In60 Ga6 Zn6 O105", "side_Å": 13.35, "film's_density_g/cm³": 6.57}, "site": "cell 5, site 176 (In2Ga), an O that was chosen at random, apart from its cell's others", "that_O_in_the_perfect_film": {"its_metals_(and_how_many_O_each_has)": "Ga at 1.84 Å (4 O), In at 2.04 Å (5 O), In at 2.14 Å (6 O)", "Bader_charge_e": -1.32, "electron's_potential_energy_over_the_mean_at_O_eV": -0.19, "atoms_within_3.5_Å_of_it_xyz": "O 0.00 0.00 0.00; Ga 1.10 -0.52 -1.38; In -1.92 -0.39 0.59; In 1.32 1.23 1.16; O 2.56 0.15 -0.47; O -1.20 -2.21 1.48; O 0.70 -0.04 2.86; O 0.64 0.49 -2.90; O -2.70 1.45 -0.10; O -0.33 2.49 1.82; In 0.78 -2.06 2.20; O 0.83 -2.20 -2.11; In -1.52 3.11 0.09; O 2.50 -2.28 0.84"}, "cell's_gap_eV": {"r²SCAN": 0.99, "HSE06": 2.01, "DD-PBE0": 2.7, "HISS": 2.91, "HSE06, relaxed": 2.12}, "calculated_static_permittivity_in_the_correction": 14.6, "charges": [{"charge": "+1", "starting_structures": "24", "it_is": "a fluoride ion", "its_anions": [{"atom": "F", "its_metals_(and_how_many_O_each_has)": "Ga at 1.95 Å (3 O), In at 2.17 Å (4 O), In at 2.36 Å (5 O)", "Bader_charge_e": -0.81}], "from_the_chosen_site_Å": 0.14, "film's_change": {"furthest_move": "O by 0.23 Å"}, "atoms_within_3.5_Å_xyz": "F 0.00 0.00 0.00; Ga 1.30 -0.51 -1.37; In -2.00 -0.42 0.74; In 1.44 1.31 1.33; O 2.54 0.22 -0.26; O -2.48 1.39 -0.09; O -1.11 -2.14 1.53; O 0.71 0.53 -2.78; O 0.76 0.00 2.90; O 0.88 -2.16 -1.98; O -0.25 2.51 1.91; In 0.84 -2.05 2.33; In -1.48 3.15 0.21", "its_own_atoms'_wavenumbers_cm⁻¹": [452, 242, 174], "formation_energy_eV": {"r²SCAN": -1.15, "HSE06": -0.99, "DD-PBE0": -0.68, "HISS": -0.62, "HSE06, relaxed": -0.98}, "of_which_the_images'_correction_in_r²SCAN_eV": 0.11, "to_add_for_a_free_energy_eV": {"against": "1 bar of F₂ and 0.2 bar of O₂", "100 °C": -0.06, "250 °C": -0.09, "400 °C": -0.12}}, {"charge": "−1", "starting_structures": "41, of which 29 shared their charge with a band, or had no bond to hold it", "it_is": "a fluoride ion, with two electrons trapped near it", "its_anions": [{"atom": "F", "its_metals_(and_how_many_O_each_has)": "In at 2.15 Å (4 O), In at 2.24 Å (5 O)", "Bader_charge_e": -0.81}], "trapped_electrons": {"of_the_highest_filled_level": "Ga with 3 O has 19% (and gains 0.56 e), In with 4 O has 17% (and gains 0.51 e)", "closest_of_those_metals": "Ga–In at 2.65 Å, against 3.92 in the perfect film"}, "from_the_chosen_site_Å": 0.38, "film's_change": {"furthest_move": "Ga by 1.80 Å", "move_over_0.5_Å": "1 Ga and 3 O", "bonds_broken": "2 In–O and 1 Ga–O", "bonds_made": "1 In–O and 2 Ga–O"}, "atoms_within_3.5_Å_xyz": "F 0.00 0.00 0.00; In -1.98 -0.51 0.68; In 1.62 1.01 1.15; O -2.44 1.32 -0.20; Ga 1.96 -1.97 -0.27; O 2.86 -0.24 -0.09; O 0.01 2.36 1.76; O 0.92 -0.12 2.89; O -1.27 -2.28 1.59; In -1.20 2.94 0.04; In 0.90 -2.16 2.15; O 1.37 -2.48 -1.97", "its_own_atoms'_wavenumbers_cm⁻¹": [355, 218, 175], "trapped_electrons'_Kohn–Sham_level_from_the_conduction_edge_eV": {"r²SCAN": -0.07, "HSE06": -0.58, "DD-PBE0": -1.22, "HISS": -1.09, "HSE06, relaxed": -0.63}, "formation_energy_eV": {"r²SCAN": 0.62, "HSE06": 0.58, "DD-PBE0": 0.28, "HISS": 0.43, "HSE06, relaxed": 0.51}, "of_which_the_images'_correction_in_r²SCAN_eV": 0.05, "to_add_for_a_free_energy_eV": {"against": "1 bar of F₂ and 0.2 bar of O₂", "100 °C": -0.08}}], "between_the_charges'_forms_in_r²SCAN_Å": {"+1 and −1": 0.4}, "levels_from_the_conduction_edge_eV": {"(+1/−1)": {"r²SCAN": 0.88, "HSE06": 0.78, "DD-PBE0": 0.48, "HISS": 0.52, "HSE06, relaxed": 0.75}}, "stablest_of_these_charges_at_the_conduction_edge,_before_any_hop": {"r²SCAN": "+1", "HSE06": "+1", "DD-PBE0": "+1", "HISS": "+1", "HSE06, relaxed": "+1"}, "those_methods_agree_on_it": true, "formation_energy_of_this_site's_bare_vacancy,_before_any_settling_elsewhere,_by_charge_eV": {"+2": {"r²SCAN": 2.85, "HSE06": 2.9, "DD-PBE0": 3.52, "HISS": 3.98, "HSE06, relaxed": 2.96}, "0": {"r²SCAN": 3.25, "HSE06": 3.02, "DD-PBE0": 3.03, "HISS": 3.4, "HSE06, relaxed": 3.03}}, "energy_of_filling_it_from_½F₂,_with_electrons_at_the_conduction_edge_eV": {"from charge 0 to +1": {"r²SCAN": -4.4, "HSE06": -4.0, "DD-PBE0": -3.71, "HISS": -4.02, "HSE06, relaxed": -4.01}, "from charge +2 to +1": {"r²SCAN": -4.0, "HSE06": -3.88, "DD-PBE0": -4.21, "HISS": -4.6, "HSE06, relaxed": -3.95}}, "if_it_parts_into_that_vacancy_and_a_distant_ion": {"added_ions_compared_in_this_cell": 2, "formation_energy_of_the_lowest_at_−1_eV": {"r²SCAN": -3.19, "HSE06": -3.12, "DD-PBE0": -3.45, "HISS": -3.86, "HSE06, relaxed": -3.17}, "its_sum_with_the_neutral_vacancy's_eV": {"r²SCAN": 0.06, "HSE06": -0.11, "DD-PBE0": -0.42, "HISS": -0.46, "HSE06, relaxed": -0.14}, "that_sum_over_the_searched_form_at_−1_eV": {"r²SCAN": -0.56, "HSE06": -0.69, "DD-PBE0": -0.7, "HISS": -0.89, "HSE06, relaxed": -0.65}, "level_(+1/−1)_with_that_sum,_from_the_conduction_edge_eV": {"r²SCAN": 0.61, "HSE06": 0.44, "DD-PBE0": 0.13, "HISS": 0.08, "HSE06, relaxed": 0.42}}, "notes": ["At charge −1, in r²SCAN, the highest filled level lies over the conduction edge or within 0.3 eV of it, so in a larger cell the band may take its electrons.", "At charge −1, the film doesn't go back once the defect is undone, but in r²SCAN stays 0.38 eV over where it began.", "In r²SCAN, HSE06, DD-PBE0, HISS and relaxed HSE06 it's a shallow donor here, unless the ion can leave its site behind, and this form at −1 is at most metastable."], "note_on_the_runs": "A run of rough relaxations has up to four, with the time of all and the steps of the longest.", "run_times": ["rough r²SCAN relaxations of a search, in our DFT code, 29 runs (177 atoms): 127 to 1,596 s each on 4 vCPUs (AMD EPYC, Intel Xeon).", "relaxations with a learned potential, and not DFT (177 atoms): 6 s on one shared H100.", "r²SCAN relaxation and single point, in our DFT code, 3 runs (177 atoms): 221 to 251 s each on 8 vCPUs (AMD EPYC).", "single points in HSE06, DD-PBE0, HISS, with the search for lower states, in our DFT code, 2 runs (177 atoms): 44 to 63 s each on one H100.", "HSE06 relaxation and single point, in our DFT code, 2 runs (177 atoms): 27 to 34 s each on one H100.", "r²SCAN force constants by finite differences, in our DFT code, 3 runs (177 atoms): 199 to 550 s each on 8 vCPUs (AMD EPYC, AMD EPYC 9755, Intel Xeon).", "the molecule F₂ in each method, with its modes, in our DFT code (2 atoms): 194 s on 8 vCPUs (AMD EPYC 9755).", "the molecule O₂ in each method, in our DFT code (2 atoms): 82 s on one H200.", "rough r²SCAN relaxations of a search, in our DFT code (177 atoms): 34 s on 8 vCPUs (AMD EPYC).", "r²SCAN relaxation and single point, in our DFT code (177 atoms): 12 s on one H200.", "single points in HSE06, DD-PBE0, HISS, with the search for lower states, in our DFT code (177 atoms): 42 s on one H200.", "HSE06 relaxation and single point, in our DFT code (177 atoms): 22 s on one H200.", "single points in r²SCAN, HSE06, DD-PBE0, HISS, with the search for lower states, in our DFT code (177 atoms): 136 s on one H200.", "single points in HSE06, with the search for lower states, in our DFT code (177 atoms): 42 s on one H200."]}